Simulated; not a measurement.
{"formula": "Ba2TlPb", "space_group": "P2_1/m", "property": "relaxed structure and formation energy", "method": {"name": "r²SCAN", "program": "our DFT code", "known_error": "On alloys and other crystals with few anions or none in our tests, it missed measured formation enthalpies by 0.05 eV per atom and volumes by 1.5% on average. Its competing phases and elements may have used any of our builds. Put on one zero, their energies agreed within 0.13 meV per atom in nine of ten, but about one magnetic run in fifty ended in another state."}, "notes": ["A learned potential took the relaxation's first steps, and DFT finished it. No distortion of lower symmetry was looked for, except any that an order of spins or orbitals brings, so the crystal may be unstable against one.", "The values with spin–orbit coupling rest on a further run, with no atom moved and the spins started along c. All the others leave it out. In our tests on six compounds, our DFT code and VASP differed by 0.01 eV per atom on average in the coupling's effect on the formation energy.", "The hull is built from a list of measured and predicted phases of these elements, in the same method. Most of those were relaxed by a learned potential and then loosely by DFT, which in a few left the potential's cell as it was.", "Without spin–orbit coupling, which lowers free atoms of Tl, Pb, Bi and Po, the cohesive energy is too high.", "A label such as Ba1 counts that element's sites, in the structure's order.", "The formation energy is relative to bcc Ba, hcp Tl and fcc Pb.", "Its two gaps alone don't show whether spin–orbit coupling has inverted the bands.", "Without spin–orbit coupling, the gap in r²SCAN of a compound of Pb, Bi or Po can be far wider than the real one, as it is in PbTe and Bi₂Te₃.", "r²SCAN can choose the wrong magnetic order, or give one to a crystal that really has none."], "caution": "Some of these results are doubtful; see the notes after them.", "structure": {"cell": {"a": 7.019, "b": 4.935, "c": 10.164, "beta": 108.02}, "sites": [["Ba", "2e", 0.1994, 0.25, 0.431], ["Ba", "2e", 0.7064, 0.25, 0.9329], ["Tl", "2e", 0.6304, 0.25, 0.2893], ["Pb", "2e", 0.1407, 0.25, 0.7863]], "relaxed_in": "r²SCAN", "before_relaxation": {"source": "a calculated one from the Alexandria database", "space_group": "P2_1/m", "cell": {"a": 7.056, "b": 5.025, "c": 10.193, "beta": 108.8}, "sites": [["Ba", "2e", 0.2023, 0.25, 0.431], ["Ba", "2e", 0.7092, 0.25, 0.9338], ["Tl", "2e", 0.6296, 0.25, 0.2877], ["Pb", "2e", 0.1398, 0.25, 0.7859]]}}, "values": {"formation_energy_eV_per_atom": -0.672, "energy_above_hull_meV_per_atom": 0, "cohesive_energy_eV_per_atom": 2.92, "band_gap_eV": 0.08, "gap_is_direct": false, "least_direct_gap_eV": 0.13, "density_g_per_cm3": 6.81, "volume_Å3_per_atom": 41.85, "magnetic_order": "antiferromagnetic", "kind_of_order_is_decided_in_this_method": true, "net_moment_μB_per_formula_unit": 0.0, "formation_energy_with_spin_orbit_eV_per_atom": -0.717, "band_gap_with_spin_orbit_eV": 0.09, "dimensions_of_bonding": 3, "is_polar": false, "nearest_neighbours_Å": {"Tl–Pb": 3.17, "Ba–Pb": 3.66, "Ba–Tl": 3.67}, "neighbours": {"Ba1": "3 Pb (2 at 3.66 and 1 at 3.76 Å), 4 Tl (2 at 3.67, 1 at 3.73 and 1 at 3.80 Å) and 6 Ba (2 at 4.28, 2 at 4.66 and 2 at 4.71 Å)", "Ba2": "3 Tl (2 at 3.67 and 1 at 3.82 Å), 4 Pb (2 at 3.67, 1 at 3.78 and 1 at 3.79 Å) and 6 Ba (2 at 4.34, 2 at 4.63 and 2 at 4.66 Å)", "Tl": "2 Pb at 3.17 Å (102° apart) and 7 Ba at 3.67 to 3.82 Å", "Pb": "2 Tl at 3.17 Å (102° apart) and 7 Ba at 3.66 to 3.79 Å"}, "lowest_mixture_of_other_formulas": [{"formula": "Ba2Pb", "space_group": "Pnma", "share_of_atoms": 0.375, "formation_energy_eV_per_atom": -0.745, "structure_is_from": "the Materials Project"}, {"formula": "BaTl2", "space_group": "P6_3/mmc", "share_of_atoms": 0.375, "formation_energy_eV_per_atom": -0.514, "structure_is_from": "the Materials Project"}, {"formula": "BaPb", "space_group": "Cmcm", "share_of_atoms": 0.25, "formation_energy_eV_per_atom": -0.792, "structure_is_from": "the Materials Project"}], "energy_above_that_mixture_meV_per_atom": -2}, "notes_on_the_results": {"notes": ["Learned potentials relaxed some other structures of this formula and put them higher, and DFT didn't calculate them, so one may still be lower. The nearest is in space group Fm-3m, and is estimated to lie about 55 meV per atom higher.", "The relaxed crystal is itself among the listed phases, one from Alexandria.", "The band gap is indirect, from a point near k = (0.11, 0, 0.22) to the zone-boundary point k = (0.5, 0, −0.5). The least direct gap lies at the zone-boundary point k = (0.5, 0, −0.5). Here k is in the reciprocal axes of the conventional cell."]}, "run_times": {"relaxation_and_ground_state": ["The learned potential PET-MAD, first guess at the structure, which DFT may not use (8 atoms): 12 s on 4 vCPUs (AMD EPYC).", "Our DFT code, r²SCAN single point, 6 runs (8 atoms): from 12 s (96 k-points, light settings) to 38 s (96 k-points, spin-polarised, light settings) on 4 vCPUs (Intel Xeon), summing to 2.5 min.", "Our DFT code, r²SCAN single point, 4 runs (16 atoms, 48 k-points, spin-polarised, light settings): 14 to 17 s each on 16 vCPUs (Intel Xeon), summing to 59 s.", "Our DFT code, r²SCAN relaxation, 5 runs (8 atoms): from 13 s (120 k-points, 7 steps) to 62 s (120 k-points, spin-polarised, 5 steps) on 16 vCPUs (Intel Xeon), summing to 3.4 min.", "Our DFT code, r²SCAN single point with band energies, 3 runs (8 atoms, 120 k-points, spin-polarised): from 21 s (bands at 5 k-points) to 48 s (bands at 129 k-points) on 16 vCPUs (Intel Xeon), summing to 91 s.", "Our DFT code, r²SCAN single point with band energies (8 atoms, 36 k-points, bands at 15 k-points, spin-polarised): 45 s on 4 vCPUs (Intel Xeon).", "Our DFT code, r²SCAN+SOC single point with band energies, 2 runs (8 atoms, 36 k-points): 14 s (with a search for the band edges over many further k-points) and 18 s (bands at 15 k-points) on 16 vCPUs.", "Together these used 2.0 vCPU-hours."]}}